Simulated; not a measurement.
{"formula": "C14H23NO2", "space_group": "P-1", "property": "electric field gradients and quadrupole couplings", "method": {"name": "r²SCAN+rVV10", "program": "dft", "known_error": "In our tests on 74 crystals, 83 quadrupole couplings of various elements lay typically 10% from the measured ones, and within 25% four times in five, though small ones can be far off."}, "notes": ["The gradients are for atoms at rest. Vzz is the tensor's principal value of largest size. A coupling is the size of eQVzz/h, for the isotope's tabulated quadrupole moment Q (Stone, IAEA, INDC(NDS)-0833, 2021). A site's number counts its element's sites in the structure's order.", "Our tests had no ²H, and no ¹⁴N in a molecule. Where water or a CH₃, NH₃ or NH₄ group turns, a measured coupling is an average, and can be far smaller.", "The remaining notes are on the crystal's structure and ground state.", "In a crystal of molecules, the gap in r²SCAN+rVV10 was typically 35 to 45% narrower than by G₀W₀ in our tests."], "caution": "Some of these results are doubtful; see the notes after them.", "structure": {"cell": {"a": 5.627, "b": 7.442, "c": 16.952, "alpha": 95.83, "beta": 93.33, "gamma": 107.92}, "sites": [["C", "2i", -0.0021, 0.0323, 0.2917], ["C", "2i", 0.0599, 0.9685, 0.6212], ["C", "2i", 0.0923, 0.5512, 0.8209], ["C", "2i", 0.088, 0.5673, 0.3148], ["C", "2i", 0.1411, 0.5287, 0.6587], ["C", "2i", 0.1099, 0.5544, 0.2329], ["C", "2i", 0.1701, 0.0933, 0.8524], ["C", "2i", 0.1643, 0.1494, 0.4359], ["C", "2i", 0.2223, 0.0941, 0.7653], ["C", "2i", 0.3204, 0.6472, 0.7938], ["C", "2i", 0.3124, 0.6858, 0.3703], ["C", "2i", 0.343, 0.2218, 0.9962], ["C", "2i", 0.3434, 0.6358, 0.7125], ["C", "2i", 0.3942, 0.2167, 0.909], ["H", "2i", 0.0088, 0.1441, 0.8615], ["H", "2i", 0.0709, 0.559, 0.8843], ["H", "2i", 0.0479, 0.1781, 0.2764], ["H", "2i", 0.1107, 0.1149, 0.6066], ["H", "2i", 0.1154, 0.9467, 0.8671], ["H", "2i", 0.1243, 0.7047, 0.474], ["H", "2i", 0.1617, 0.9844, 0.2838], ["H", "2i", 0.1654, 0.5218, 0.5958], ["H", "2i", 0.1865, 0.2766, 0.0068], ["H", "2i", 0.2199, 0.9175, 0.612], ["H", "2i", 0.2705, 0.2405, 0.7507], ["H", "2i", 0.2522, 0.5295, 0.4661], ["H", "2i", 0.2937, 0.0795, 0.0149], ["H", "2i", 0.2876, 0.6275, 0.2114], ["H", "2i", 0.3551, 0.8366, 0.3638], ["H", "2i", 0.3869, 0.0473, 0.7565], ["H", "2i", 0.4785, 0.7315, 0.8354], ["H", "2i", 0.4503, 0.3619, 0.8928], ["H", "2i", 0.4353, 0.7593, 0.4933], ["H", "2i", 0.5064, 0.3135, 0.0347], ["H", "2i", 0.4769, 0.6441, 0.3567], ["H", "2i", 0.5176, 0.7121, 0.6901], ["H", "2i", 0.4457, 0.8357, 0.0998], ["O", "2i", 0.1457, 0.2879, 0.4831], ["O", "2i", 0.3622, 0.1051, 0.4341], ["N", "2i", 0.2789, 0.6686, 0.4552]], "relaxed_in": "r²SCAN+rVV10", "starting_structure": "a measured one from the Crystallography Open Database"}, "values": {"sites": {"C1": {"Vzz_1e21_V_per_m2": 0.64, "asymmetry": 0.94}, "C2": {"Vzz_1e21_V_per_m2": -0.73, "asymmetry": 0.46}, "C3": {"Vzz_1e21_V_per_m2": 2.86, "asymmetry": 0.24}, "C4": {"Vzz_1e21_V_per_m2": 2.75, "asymmetry": 0.44}, "C5": {"Vzz_1e21_V_per_m2": 2.75, "asymmetry": 0.11}, "C6": {"Vzz_1e21_V_per_m2": 2.66, "asymmetry": 0.13}, "C7": {"Vzz_1e21_V_per_m2": -0.36, "asymmetry": 0.46}, "C8": {"Vzz_1e21_V_per_m2": 4.18, "asymmetry": 0.39}, "C9": {"Vzz_1e21_V_per_m2": -0.36, "asymmetry": 0.06}, "C10": {"Vzz_1e21_V_per_m2": 2.83, "asymmetry": 0.19}, "C11": {"Vzz_1e21_V_per_m2": 3.4, "asymmetry": 0.39}, "C12": {"Vzz_1e21_V_per_m2": 0.29, "asymmetry": 0.25}, "C13": {"Vzz_1e21_V_per_m2": 3.15, "asymmetry": 0.06}, "C14": {"Vzz_1e21_V_per_m2": -0.37, "asymmetry": 0.81}, "H1": {"Vzz_1e21_V_per_m2": 2.72, "asymmetry": 0.03, "isotope": "2H", "quadrupole_coupling_size_MHz": 0.188, "highest_NQR_line_MHz": 0.142}, "H2": {"Vzz_1e21_V_per_m2": 2.9, "asymmetry": 0.06, "isotope": "2H", "quadrupole_coupling_size_MHz": 0.201, "highest_NQR_line_MHz": 0.153}, "H3": {"Vzz_1e21_V_per_m2": 2.7, "asymmetry": 0.02, "isotope": "2H", "quadrupole_coupling_size_MHz": 0.187, "highest_NQR_line_MHz": 0.141}, "H4": {"Vzz_1e21_V_per_m2": 2.69, "asymmetry": 0.02, "isotope": "2H", "quadrupole_coupling_size_MHz": 0.186, "highest_NQR_line_MHz": 0.141}, "H5": {"Vzz_1e21_V_per_m2": 2.71, "asymmetry": 0.02, "isotope": "2H", "quadrupole_coupling_size_MHz": 0.187, "highest_NQR_line_MHz": 0.142}, "H6": {"Vzz_1e21_V_per_m2": 2.36, "asymmetry": 0.03, "isotope": "2H", "quadrupole_coupling_size_MHz": 0.163, "highest_NQR_line_MHz": 0.123}, "H7": {"Vzz_1e21_V_per_m2": 2.74, "asymmetry": 0.01, "isotope": "2H", "quadrupole_coupling_size_MHz": 0.189, "highest_NQR_line_MHz": 0.143}, "H8": {"Vzz_1e21_V_per_m2": 2.93, "asymmetry": 0.09, "isotope": "2H", "quadrupole_coupling_size_MHz": 0.203, "highest_NQR_line_MHz": 0.157}, "H9": {"Vzz_1e21_V_per_m2": 2.81, "asymmetry": 0.02, "isotope": "2H", "quadrupole_coupling_size_MHz": 0.194, "highest_NQR_line_MHz": 0.147}, "H10": {"Vzz_1e21_V_per_m2": 2.7, "asymmetry": 0.03, "isotope": "2H", "quadrupole_coupling_size_MHz": 0.187, "highest_NQR_line_MHz": 0.142}, "H11": {"Vzz_1e21_V_per_m2": 2.69, "asymmetry": 0.02, "isotope": "2H", "quadrupole_coupling_size_MHz": 0.186, "highest_NQR_line_MHz": 0.141}, "H12": {"Vzz_1e21_V_per_m2": 2.56, "asymmetry": 0.08, "isotope": "2H", "quadrupole_coupling_size_MHz": 0.177, "highest_NQR_line_MHz": 0.136}, "H13": {"Vzz_1e21_V_per_m2": 2.8, "asymmetry": 0.02, "isotope": "2H", "quadrupole_coupling_size_MHz": 0.193, "highest_NQR_line_MHz": 0.146}, "H14": {"Vzz_1e21_V_per_m2": 2.87, "asymmetry": 0.07, "isotope": "2H", "quadrupole_coupling_size_MHz": 0.198, "highest_NQR_line_MHz": 0.152}, "H15": {"Vzz_1e21_V_per_m2": 2.56, "asymmetry": 0.05, "isotope": "2H", "quadrupole_coupling_size_MHz": 0.177, "highest_NQR_line_MHz": 0.135}, "H16": {"Vzz_1e21_V_per_m2": 2.7, "asymmetry": 0.02, "isotope": "2H", "quadrupole_coupling_size_MHz": 0.187, "highest_NQR_line_MHz": 0.141}, "H17": {"Vzz_1e21_V_per_m2": 2.89, "asymmetry": 0.06, "isotope": "2H", "quadrupole_coupling_size_MHz": 0.2, "highest_NQR_line_MHz": 0.153}, "H18": {"Vzz_1e21_V_per_m2": 2.71, "asymmetry": 0.02, "isotope": "2H", "quadrupole_coupling_size_MHz": 0.188, "highest_NQR_line_MHz": 0.142}, "H19": {"Vzz_1e21_V_per_m2": 1.88, "asymmetry": 0.05, "isotope": "2H", "quadrupole_coupling_size_MHz": 0.13, "highest_NQR_line_MHz": 0.099}, "H20": {"Vzz_1e21_V_per_m2": 2.84, "asymmetry": 0.02, "isotope": "2H", "quadrupole_coupling_size_MHz": 0.196, "highest_NQR_line_MHz": 0.148}, "H21": {"Vzz_1e21_V_per_m2": 2.67, "asymmetry": 0.08, "isotope": "2H", "quadrupole_coupling_size_MHz": 0.185, "highest_NQR_line_MHz": 0.142}, "H22": {"Vzz_1e21_V_per_m2": 2.87, "asymmetry": 0.06, "isotope": "2H", "quadrupole_coupling_size_MHz": 0.198, "highest_NQR_line_MHz": 0.151}, "H23": {"Vzz_1e21_V_per_m2": 2.72, "asymmetry": 0.02, "isotope": "2H", "quadrupole_coupling_size_MHz": 0.188, "highest_NQR_line_MHz": 0.142}, "O1": {"Vzz_1e21_V_per_m2": -13.3, "asymmetry": 0.56, "isotope": "17O", "quadrupole_coupling_size_MHz": 8.22, "highest_NQR_line_MHz": 2.34}, "O2": {"Vzz_1e21_V_per_m2": -12.3, "asymmetry": 0.46, "isotope": "17O", "quadrupole_coupling_size_MHz": 7.58, "highest_NQR_line_MHz": 2.19}, "N": {"Vzz_1e21_V_per_m2": 3.08, "asymmetry": 0.55, "Vzz_axis": "towards a neighbouring C", "isotope": "14N", "quadrupole_coupling_size_MHz": 1.52, "highest_NQR_line_MHz": 1.35}}}, "ground_state": {"method": "r²SCAN+rVV10", "program": "dft", "energy_above_hull_meV_per_atom": 84, "magnetic_order": "none"}, "notes_on_the_results": {"notes": ["By Löwdin's projections, N's p orbital along the axis of Vzz holds 1.26 electrons, and the two across it 1.43 each on average. These counts move charge from anions to cations, so they compare only between sites with like neighbours, and to about 0.03 electron. In our tests an imbalance of under 0.2 electron followed the gradient poorly.", "Where the asymmetry is near 1, Vzz's sign and axis say little.", "The remaining notes are on the crystal's structure and ground state.", "Its volume ends 7% smaller than in the measured structure from which it began. The calculation leaves out thermal and zero-point expansion."]}, "run_times": {"this_property": ["r²SCAN+rVV10 single point with electric field gradients (80 atoms, 70 k-points): 24 s on 16 vCPUs (AMD EPYC).", "r²SCAN+rVV10 single point (80 atoms, 70 k-points): 82 s on 16 vCPUs (Intel Xeon).", "Together these used 28 vCPU-minutes."]}}